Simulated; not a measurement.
{"material": "amorphous Hf₇₀Al₂₂Zr₈ oxynitride with 30% N", "nominal_atomic_percent": {"Al": 8.32, "Hf": 26.48, "N": 18.65, "O": 43.52, "Zr": 3.03}, "how_its_cells_were_made": "The learned potential PET-MAD-S 1.6 cooled 6 melts of about 98 atoms (starting temperature 4300 to 4400 K) at 94 to 97 K/ps, with its pressure corrected to DFT's, to 45% of their starting temperature, and then to 300 K in a few ps. VASP, in r²SCAN+rVV10 without spin, then relaxed each glass's atoms and volume at 0 K. Springs kept the hot anions from pairing. So fast a quench leaves more disorder than a real glass has, and the composition may really crystallise or unmix.", "cell": "Number 6 of 6. One cell's values scatter about the glass's.", "atoms_in_the_cell": {"Al": 8, "Hf": 26, "N": 18, "O": 43, "Zr": 3}, "structure": {"method": "A learned potential's quench, last relaxed in r²SCAN+rVV10 by our DFT code.", "cubic_cell_side_angstrom": 10.631, "positions_angstrom": {"Al": [[0.19, 3.15, 3.46], [9.93, 5.41, 1.69], [6.88, 8.73, 9.11], [7.1, 1.33, 4.06], [6.94, 8.59, 4.09], [1.48, 1.01, 2.89], [4.15, 9.01, 9.25], [0.37, 9.06, 8.11]], "Hf": [[9.69, 8.27, 0.76], [4.56, 4.98, 4.66], [6.56, 5.13, 9.76], [0.51, 4.59, 6.34], [6.64, 9.83, 1.24], [5.0, 3.57, 7.57], [9.43, 10.35, 3.33], [3.63, 1.88, 4.76], [7.21, 1.38, 8.7], [5.77, 3.93, 1.98], [3.23, 7.02, 7.5], [1.67, 9.71, 5.36], [4.1, 9.17, 3.08], [8.5, 2.31, 1.58], [9.89, 1.45, 6.17], [7.22, 6.68, 2.24], [9.39, 6.43, 8.31], [9.64, 7.26, 5.26], [2.1, 1.19, 8.16], [0.41, 0.9, 0.22], [2.14, 4.16, 9.2], [9.67, 3.3, 9.35], [7.91, 4.7, 4.86], [2.67, 3.99, 2.03], [6.15, 6.67, 6.79], [4.19, 1.18, 0.11]], "N": [[7.59, 0.62, 2.38], [9.23, 5.5, 6.42], [0.95, 2.46, 9.58], [2.58, 5.09, 0.3], [5.72, 5.77, 0.93], [8.43, 0.47, 5.0], [7.49, 7.15, 5.11], [5.05, 5.55, 8.41], [4.94, 8.45, 7.61], [10.33, 1.72, 2.36], [3.36, 5.64, 2.94], [6.23, 4.65, 6.02], [0.83, 6.07, 4.98], [8.37, 8.59, 2.66], [3.52, 0.04, 9.19], [5.84, 8.24, 2.54], [8.89, 2.15, 7.77], [3.45, 2.72, 8.67]], "O": [[6.24, 5.31, 3.48], [5.47, 1.22, 4.74], [4.28, 3.05, 0.94], [0.14, 8.7, 4.31], [2.85, 0.16, 3.74], [5.53, 8.66, 10.3], [4.39, 3.24, 3.4], [5.76, 1.58, 7.3], [8.03, 9.17, 10.44], [7.39, 7.13, 8.5], [9.8, 8.12, 7.04], [9.67, 3.95, 0.71], [3.72, 3.55, 5.87], [0.78, 10.33, 9.34], [5.55, 9.34, 4.9], [4.32, 6.59, 5.81], [1.08, 2.56, 6.66], [3.14, 7.57, 9.51], [1.91, 2.62, 3.64], [2.19, 1.19, 1.24], [9.87, 3.34, 4.93], [8.59, 6.46, 0.72], [8.84, 5.54, 3.16], [6.18, 0.81, 10.43], [0.71, 4.56, 2.54], [7.02, 10.09, 7.98], [10.4, 7.86, 9.46], [7.41, 3.03, 3.47], [2.79, 8.3, 4.45], [6.4, 3.26, 9.02], [2.94, 8.14, 1.82], [2.28, 5.27, 7.42], [0.26, 6.95, 1.77], [0.43, 10.54, 6.92], [8.41, 4.89, 9.1], [9.01, 1.51, 10.41], [10.62, 9.89, 1.51], [3.21, 0.43, 6.31], [0.52, 0.53, 4.4], [1.83, 8.47, 7.15], [7.15, 3.54, 0.71], [0.18, 4.87, 8.51], [4.68, 10.55, 1.67]], "Zr": [[5.28, 10.31, 6.65], [3.8, 6.67, 0.69], [1.67, 6.89, 3.34]]}}, "density": {"method": "The volume that VASP's r²SCAN+rVV10 gave after the learned potential's quench.", "known_error": "It was 4% from the measured density (root mean square) in 45 oxide glasses and dense films.", "g_per_cm3": 8.39}, "thermal_conductivity": {"method": "Calculated by the harmonic theory of Allen and Feldman, in r²SCAN+rVV10 without spin, by our plane-wave PAW DFT code. That relaxed the cell's atoms again at its volume, to 0.003 eV/Å, and found its force constants by perturbation theory, at 500 eV and Γ. They were interpolated to 4×4×4 wavevectors, with the long-ranged forces of the Born charges. A mode's diffusivity sums its couplings to the others by the heat flux, and we gave that sum's delta function a Gaussian's standard deviation of 1.2 meV, which is four spacings of the lower half of the modes. The modes have Bose–Einstein statistics, and the structure is frozen at every temperature. Anharmonicity, the long free paths of sound waves, any electrons' heat and a film's interfaces are left out.", "known_error": "It usually reads low, and it failed its check on films. For about 55 bulk oxide glasses at room temperature, it gave a median 0.8 of the measured value, and 0.65 to 1.1 for eight in ten. About a quarter of those were measured as diffusivities, which we multiplied by our own heat capacities. For 19 oxide and nitride films the median was 0.8 too, but that range was 0.5 to 1.6, and it predicted the changes between one laboratory's films no better than assuming none. In–Zn and In–Ga–Zn oxides read 0.45 to 0.75, and no oxide of Hf or Zr could be checked. Other temperatures are nearly unchecked, and the cold values can be much lower still, as Si₃N₄'s was at 100 K.", "at_300_k_w_per_m_k": 0.79, "along_x_y_and_z_at_300_k_w_per_m_k": [0.766, 0.8, 0.804], "by_temperature_w_per_m_k": {"100 K": 0.372, "150 K": 0.515, "200 K": 0.632, "250 K": 0.722, "300 K": 0.79, "400 K": 0.878, "500 K": 0.928, "600 K": 0.959}}, "dielectric_response": {"method": "Perturbation theory in r²SCAN+rVV10 by our DFT code, on a shifted 2×2×2 mesh, with the ions' part from the harmonic modes at Γ. One soft mode can dominate that part in a cell.", "known_error": "These weren't themselves checked against measurements. In 356 oxide cells both constants were a median 2% above those of a method in VASP, whose static constant erred by about 25% against measured oxides. That one was 1.6 to 1.8 times too high for five of nine films with much La or Zr, and only 0.4 to 0.6 of the four highest measured constants, those of Nb₂O₅, SrTa₂O₆, LaLuO₃ and a bismuth borate.", "electronic_dielectric_constant": 5.03, "static_dielectric_constant": 21.6, "mean_born_charges_e": {"Al": 2.96, "Hf": 4.84, "N": -3.13, "O": -2.53, "Zr": 5.13}}, "run_times": ["r²SCAN+rVV10 relaxation, perturbation theory with a field and Allen–Feldman sums in our DFT code (98 atoms): 631 s on 16 vCPUs (AMD EPYC)."]}